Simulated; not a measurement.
{"formula": "ZrTi6Bi6", "space_group": "P6/mmm", "property": "relaxed structure and formation energy", "method": {"name": "r²SCAN", "program": "dft", "known_error": "On compounds other than oxides and halides in our tests, it missed measured formation enthalpies by 0.06 eV per atom and volumes by 1.6% on average. Its competing phases and elements may have used any of our builds. Put on one zero, their energies agreed within 0.13 meV per atom in nine of ten, but about one magnetic run in fifty ended in another state."}, "notes": ["A learned potential took the relaxation's first steps, and DFT finished it. No distortion of lower symmetry was looked for, except any that an order of spins or orbitals brings, so the crystal may be unstable against one.", "The hull is built from a list of measured and predicted phases of these elements, in the same method. Most of those were relaxed by a learned potential and then loosely by DFT, which in a few left the potential's cell as it was.", "In our tests the cohesive energies of 22 transition metals missed by 0.4 eV per atom on average, and a compound carries its elements' errors in proportion.", "Without spin–orbit coupling, which lowers free atoms of Tl, Pb, Bi and Po, the cohesive energy is too high.", "The states at the Fermi level are averaged over about 0.1 eV.", "A label such as Bi1 counts that element's sites, in the structure's order.", "The formation energy is relative to ω-Zr (lower in r²SCAN than its usual form), ω-Ti (lower in r²SCAN than its usual form) and rhombohedral Bi.", "Our list of phases has no other structure of this formula, so none was compared."], "structure": {"cell": {"a": 5.802, "c": 9.634}, "sites": [["Zr", "1a", 0, 0, 0], ["Ti", "6i", 0.5, 0, 0.2502], ["Bi", "2c", "1/3", "2/3", 0], ["Bi", "2d", "1/3", "2/3", 0.5], ["Bi", "2e", 0, 0, 0.3109]], "relaxed_in": "r²SCAN", "before_relaxation": {"source": "a guess, made by putting other elements into another crystal's structure, and relaxing or resizing it with learned potentials", "space_group": "P6/mmm", "cell": {"a": 5.816, "c": 9.685}, "sites": [["Zr", "1a", 0, 0, 0], ["Ti", "6i", 0.5, 0, 0.2504], ["Bi", "2c", "1/3", "2/3", 0], ["Bi", "2d", "1/3", "2/3", 0.5], ["Bi", "2e", 0, 0, 0.307]]}}, "values": {"formation_energy_eV_per_atom": -0.302, "energy_above_hull_meV_per_atom": 0, "cohesive_energy_eV_per_atom": 3.95, "band_gap_eV": 0.0, "states_at_fermi_level_per_eV_per_atom": 0.46, "unenhanced_sommerfeld_coefficient_mJ_per_K2_per_mol_of_atoms": 1.08, "density_g_per_cm3": 9.65, "volume_Å3_per_atom": 21.61, "magnetic_order": "none", "formation_energy_with_spin_orbit_eV_per_atom": -0.257, "band_gap_with_spin_orbit_eV": 0.0, "states_at_fermi_level_with_spin_orbit_per_eV_per_atom": 0.43, "dimensions_of_bonding": 3, "is_polar": false, "nearest_neighbours_Å": {"Ti–Ti": 2.9, "Ti–Bi": 2.93, "Zr–Bi": 3.0}, "neighbours": {"Zr": "8 Bi (2 at 3.00 and 6 at 3.35 Å)", "Ti": "4 Ti at 2.90 Å and 6 Bi (2 at 2.93, 2 at 2.94 and 2 at 2.96 Å)", "Bi1": "6 Ti at 2.94 Å, 3 Zr at 3.35 Å and 3 Bi at 3.35 Å", "Bi2": "6 Ti at 2.93 Å and 3 Bi at 3.35 Å", "Bi3": "6 Ti at 2.96 Å and 1 Zr at 3.00 Å"}, "shortest_distances_of_other_pairs_Å": {"Zr–Ti": 3.77}, "lowest_mixture_of_other_formulas": [{"formula": "Ti5Bi4", "space_group": "I4/m", "share_of_atoms": 0.831, "formation_energy_eV_per_atom": -0.259, "structure_is_from": "Alexandria"}, {"formula": "ZrBi", "space_group": "Cmcm", "share_of_atoms": 0.123, "formation_energy_eV_per_atom": -0.477, "structure_is_from": "the Materials Project"}, {"formula": "ZrBi2", "space_group": "Pnnm", "share_of_atoms": 0.046, "formation_energy_eV_per_atom": -0.353, "structure_is_from": "the Materials Project"}], "energy_above_that_mixture_meV_per_atom": -12}, "notes_on_the_results": {"notes": ["The values with spin–orbit coupling rest on a further run, with no atom moved. All the others leave it out. In our tests on four compounds of Pb, formation energies lay 0.12 eV per atom below measured enthalpies on average without the coupling, and 0.03 below with it. The coupling's change in the states at the Fermi level is only rough, above all near a band's edge, since its tetrahedra aren't corrected for the bands' curvature.", "The relaxed crystal is itself among the listed phases, one built by analogy with a form of ZrTi₆Sn₆.", "No lower state came from starting with parallel spins."]}, "run_times": {"relaxation_and_ground_state": ["The learned potential PET-MAD, first guess at the structure, which DFT may not use (13 atoms): 17 s on 4 vCPUs (AMD EPYC).", "r²SCAN single point, 5 runs (13 atoms): from 9 s (144 k-points, light settings) to 31 s (405 k-points) on 4 vCPUs, summing to 1.7 min.", "r²SCAN relaxation (13 atoms, 196 k-points, 5 steps): 8 s on 16 vCPUs (AMD EPYC).", "r²SCAN single point with band energies (13 atoms, 196 k-points, bands at 90 k-points): 10 s on 16 vCPUs (AMD EPYC).", "r²SCAN single point with density of states (13 atoms, 75 k-points, 600-point k-mesh for the density of states): 31 s on 4 vCPUs (Intel Xeon).", "r²SCAN+SOC single point with density of states (13 atoms, 75 k-points, 600-point k-mesh for the density of states): 20 s on 16 vCPUs (AMD EPYC).", "Together these used 20 vCPU-minutes."]}}